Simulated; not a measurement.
{"formula": "MgNiBi", "space_group": "F-43m", "property": "electron–phonon coupling and superconductivity", "method": {"name": "Harmonic phonons and their coupling to the electrons by linear response in r²SCAN, without spin–orbit coupling, and then the isotropic Eliashberg equations, with an assumed μ* of 0.13, the conventional value (arXiv:cond-mat/9604124), which we take at the phonons' root mean square energy", "program": "dft", "known_error": "In our tests on 39 superconductors it gave 0.3 to 5.5 times the measured transition temperature, and typically 1.3 times, on 20 its λ was typically 1.5 times the value inferred from experiment, and a few metals that hardly superconduct, or don't, got transitions of up to 12 K."}, "notes": ["The mesh of phonons stands for a supercell 13 Å wide. The electrons' smearing of 0.4 eV, with which the phonons were calculated, can hide a weak charge-density wave. For the sums over the Fermi surface, the phonons and their coupling were interpolated onto a much denser mesh.", "Spin–orbit coupling is left out, which may matter with Bi.", "A transition temperature of zero means that none was found down to 0.1 K."], "caution": "Some of these results are doubtful; see the notes after them.", "values": {"electron_phonon_coupling_lambda": 0.29, "lambda_by_the_element_that_moves": {"Mg": 0.06, "Ni": 0.11, "Bi": 0.12}, "three_lowest_branches_share_of_lambda_percent": 41, "most_strongly_coupled_share_of_the_zone_that_gives_half_of_lambda_percent": 36, "superconducting_temperature_K": 0.0, "superconducting_temperature_at_other_mu_star_K": {"0.10": 0, "0.16": 0}, "superconducting_temperature_anisotropic_K": 0.0, "sommerfeld_coefficient_with_phonon_enhancement_mJ_per_K2_per_mol_of_formula_units": 4.3, "states_of_both_spins_at_fermi_level_per_eV_per_atom": 0.47, "plasma_energy_eV": 5.7, "root_mean_square_fermi_speed_1e6_m_per_s": 0.72, "coupling_weighted_logarithmic_mean_phonon_energy_meV": 14, "coupling_weighted_root_mean_square_phonon_energy_meV": 17, "lambda_times_mean_square_phonon_energy_meV2": 86, "phonon_energy_below_which_half_of_lambda_lies_meV": 17, "highest_phonon_energy_meV": 29}, "structure": {"cell": {"a": 6.2}, "sites": [["Mg", "4a", 0, 0, 0], ["Ni", "4c", 0.25, 0.25, 0.25], ["Bi", "4b", 0.5, 0.5, 0.5]], "relaxed_in": "r²SCAN", "starting_structure": "a calculated one from the Materials Project"}, "ground_state": {"method": "r²SCAN", "program": "dft", "energy_above_hull_meV_per_atom": 0, "magnetic_order": "none"}, "notes_on_the_results": {"notes": ["With an eighth of the points on the mesh for the Fermi surface, λ comes out 3% lower. The full mesh's density of states is within 3% of the converged one. The phonons' own mesh wasn't refined. The phonons were calculated directly at none of the wavevectors that would double the primitive cell, so an instability there could be missed."]}, "run_times": {"this_property": ["r²SCAN single point (3 atoms, 6×6×6 k-mesh): 7 s on 4 vCPUs (Intel Xeon).", "r²SCAN relaxation, 2 runs (3 atoms): 10 s (9×9×9 k-mesh, 4 steps) and 17 s (15×15×15 k-mesh, 3 steps) on 4 vCPUs (Intel Xeon).", "r²SCAN DFPT electron–phonon coupling with its ground state, Boltzmann resistivity and Eliashberg equations (3 atoms, 9×9×9 k-mesh, 3×3×3 q-mesh, 22×22×22 fine k- and q-mesh): 2.1 min on 16 vCPUs (AMD EPYC).", "Together these used 35 vCPU-minutes."]}}